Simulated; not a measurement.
{"formula": "AgGaTeSe", "space_group": "Cc", "property": "refractive index and optical absorption", "method": {"name": "r²SCAN+rVV10 by independent particles, moved to HSE06's gap, without excitons, local fields, phonons or spin–orbit coupling", "program": "dft", "known_error": "In our tests on 54 crystals with direct gaps over 1.2 eV, it missed the refractive index measured below the gap by 3% on average, while Abbe numbers were about a quarter too high, and absorption near the edge was often only half the measured."}, "notes": ["If p, d or f levels of Te form a band edge, spin–orbit coupling mixes them, which can shrink the spread between polarisations.", "The onsets share the error of HSE06's gap. In our tests on 80 compounds of Cu or Ag, HSE06 missed the measured gap by 0.35 eV on average, and was usually too narrow.", "The remaining notes are on the crystal's structure and ground state.", "r²SCAN+rVV10 puts Cu's and Ag's filled d levels too high, so such a compound's gap is typically 0.6 to 1.1 eV too narrow, and can close."], "caution": "Some of these results are doubtful; see the notes after them.", "structure": {"cell": {"a": 8.705, "b": 8.712, "c": 7.11, "beta": 126.14}, "sites": [["Ag", "4a", 0, 0.1362, 0], ["Ga", "4a", 0.0219, 0.3845, 0.4986], ["Te", "4a", 0.1508, 0.1346, 0.7493], ["Se", "4a", 0.1265, 0.3905, 0.2487]], "relaxed_in": "r²SCAN+rVV10", "starting_structure": "a calculated one from the Open Quantum Materials Database"}, "values": {"refractive_index_at_long_wavelengths": 2.88, "electronic_permittivity": 8.29, "refractive_index_at_589_nm": 3.31, "refractive_index_at_589_nm_by_polarisation": {"at 46° from c": 3.26, "at 10° from a": 3.34, "along b": 3.34}, "birefringence_at_long_wavelengths": 0.035, "birefringence_at_589_nm": 0.084, "abbe_number": null, "onset_of_direct_absorption_at_1_per_μm_eV": 1.48, "onset_above_band_gap_eV": 0.18, "onset_of_direct_absorption_at_10_per_μm_eV": 2.44, "direct_absorption_at_589_nm_per_μm": 5.6, "efficiency_of_an_ideal_solar_cell_0.5_μm_thick_by_direct_absorption_percent": 28.5}, "ground_state": {"method": "r²SCAN+rVV10", "program": "dft", "energy_above_hull_meV_per_atom": 12, "magnetic_order": "none"}, "notes_on_the_results": {"notes": ["Every transition is moved up by 0.51 eV, which makes the least direct gap 1.29 eV, as in HSE06. That is also its band gap.", "The transition across r²SCAN+rVV10's least direct gap, at Γ, is allowed: its Kane energy 2|p|²/m is 3.0 eV, as a mean over polarisations.", "Some polarisation reaches 1 per μm at 1.32 eV, and at 1.60 eV all of them do, a spread of 0.28 eV.", "Up to 8 eV, the mean ε₂, smoothed, has peaks of 8.5 at 2.9 eV and 10 at 5.3 eV.", "Light of 589 nm lies above the direct gap, so the index there is the real part of a complex one, which we haven't tested and which can change fast with the wavelength. The mean index rises by 0.4682 from 656 to 486 nm, for an Abbe number of 4.9, which doesn't count, since the crystal absorbs at or near those wavelengths.", "Sunlight (AM1.5G) offers 36.0 mA/cm² above the band gap of 1.29 eV, of which a film 500 nm thick on a mirror, with no reflection at its front, absorbs 31.1. With only the radiative loss of a perfect absorber with that gap, a film's efficiency would be 28.5%.", "Spin–orbit coupling, which is left out, narrows the least direct gap by 0.12 eV, and may move the onsets by as much."]}, "run_times": {"this_property": ["HSE06 single point with band energies (8 atoms, 75 k-points, bands at 1 k-point): 83 s on 16 vCPUs (AMD EPYC).", "r²SCAN+rVV10 single point with independent-particle optics, 2 runs (8 atoms, 147 k-points): 49 s (1 k-point for the optics, 13 empty bands) and 20 min (40 empty bands) on 4 vCPUs (AMD EPYC).", "Together these used 1.7 vCPU-hours."]}}